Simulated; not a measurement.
{"formula": "Rh2HfAl", "space_group": "P4/mmm", "property": "plasma frequency and Fermi velocity", "method": {"name": "r²SCAN", "program": "The DFT code and BoltzTraP2 26.3.1", "known_error": "In our tests on 28 metals, its plasma frequencies missed the measured ones by 13% in the median and were mostly too high, most of all in the magnets Fe and FeSn, at 1.7 and 2.6 times the measured."}, "notes": ["BoltzTraP2 interpolated the bands from 300 irreducible k-points. The sums over the Fermi surface are at 300 K, without spin–orbit coupling. The plasma frequency is Drude's, unscreened. All electrons are taken to have one mean free path λ, which isn't calculated. Correlations that make electrons heavier are left out."], "caution": "The crystal's structure or ground state is in some doubt; see the notes after the results.", "structure": {"cell": {"a": 3.213, "c": 5.973}, "sites": [["Rh", "2g", 0, 0, 0.2608], ["Hf", "1c", 0.5, 0.5, 0], ["Al", "1d", 0.5, 0.5, 0.5]], "relaxed_in": "r²SCAN", "starting_structure": "a calculated one from the Alexandria database"}, "values": {"plasma_frequency_eV": 4.71, "rms_fermi_velocity_1e5_m_per_s": 5.7, "resistivity_times_mean_free_path_1e-16_ohm_m2": 13.3, "lowest_plasma_frequency_eV": 2.26, "highest_plasma_frequency_eV": 5.54, "resistivity_times_mean_free_path_along_best_axis_1e-16_ohm_m2": 9.57, "resistivity_times_mean_free_path_along_worst_axis_1e-16_ohm_m2": 57.8}, "ground_state": {"method": "r²SCAN", "program": "dft", "energy_above_hull_meV_per_atom": 79, "magnetic_order": "none"}, "notes_on_the_results": {"notes": ["The plasma frequency is 5.54 eV in the ab plane and 2.26 along c, with a root mean square of 4.71. On their own k-mesh, these sums have 0.40 states per eV and atom at the Fermi level.", "The resistivity times λ is 9.57 × 10⁻¹⁶ Ω m² in the ab plane and 57.8 along c, with a harmonic mean of 13.3.", "The remaining notes are on the crystal's structure and ground state.", "The crystal lies 79 meV per atom above another structure of this formula, one from OQMD in space group I4/mmm."]}, "run_times": {"this_property": ["r²SCAN single point with band energies, 3 runs (4 atoms, 720 k-points): from 13 s (bands at 126 k-points) to 17 s (bands at 320 k-points) on 4 vCPUs (Intel Xeon), summing to 46 s.", "BoltzTraP2, band interpolation and Boltzmann transport, 2 runs (4 atoms, 3 bands): 6 s (126 irreducible k-points) and 9 s (300 irreducible k-points) on 4 vCPUs (AMD EPYC).", "Together these used 4.1 vCPU-minutes."]}}